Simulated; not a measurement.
{"formula": "ZrCuB", "space_group": "Cmcm", "property": "Bader charges", "method": {"name": "r²SCAN, with Bader's analysis of the density", "program": "our DFT code", "known_error": "In our tests on over 100 crystals, our DFT code's and VASP's mean charges of an element differed by 0.01 e in the median, and by about 0.3 e at most, in perchlorates, where our DFT code's match a calculation with all the electrons."}, "notes": ["A Bader charge is not an oxidation state: in a salt it's usually smaller, and in an alloy it also counts how the atoms share the space.", "Our own script averages the atoms' charges, and gives any maximum of the density on a bond between two like atoms of a non-metal or metalloid to those atoms.", "Electrons between the atoms, as in an electride, count as an atom's unless the density has a maximum there."], "values": {"mean_charges_e": {"Zr": 1.59, "Cu": -0.49, "B": -1.1}, "mean_basin_volumes_Å3": {"Zr": 12.8, "Cu": 15.0, "B": 10.7}}, "structure": {"cell": {"a": 3.484, "b": 13.967, "c": 3.159}, "sites": [["Zr", "4c", 0, 0.097, 0.25], ["Cu", "4c", 0, 0.2921, 0.25], ["B", "4c", 0, 0.4692, 0.25]], "relaxed_in": "r²SCAN", "starting_structure": "a calculated one from the Alexandria database"}, "ground_state": {"method": "r²SCAN", "program": "our DFT code", "energy_above_hull_meV_per_atom": 37, "magnetic_order": "none"}, "run_times": {"this_property": ["Our DFT code, r²SCAN single point with Bader charges (6 atoms, 1,152 k-points): 23 s on 4 vCPUs (AMD EPYC)."]}}